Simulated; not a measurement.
{"formula": "YBO2Se", "space_group": "Cmc2_1", "property": "point defect", "of": {"defect": "O vacancy", "site": ["O", "4a", 0, 0.0315, 0.0808]}, "method": {"name": "r²SCAN supercell at one k-point, searched from several starting structures in PBEsol, corrected for its size, and set against HSE06's band edges", "program": "VASP 6.6.1, with our DFT code for the band edges and the permittivity, and pydefect 0.10.1 for the correction", "known_error": "Seven anion vacancies' levels were 0.6 eV from measured ones on average; formation energies were 0.5 eV off for Schottky and Frenkel pairs, nearly all in halides, and a like calculation of neutral oxygen vacancies was 0.8 eV off."}, "notes": ["Charges from +2 to −2 were calculated, in a supercell of 50 atoms whose images lie 9.7 Å apart. There, at one mean-value k-point, away from Γ, VASP relaxed 13 defect structures with PBEsol, and then, with r²SCAN, the best at each charge that the defect held. A relaxation stops, often at its first step in the second functional, once it is predicted to gain under 4 meV more in the first or 8 meV in the second, and that gain is counted. One that runs out of steps may have up to 50 meV left. The size correction (after Kumagai and Oba) uses a static permittivity of 6.2 to 11.4 by axis.", "O₂ is taken as no richer than at 1000 K and 1 bar, and all else is at 0 K.", "The remaining notes are on the crystal's structure and ground state.", "The gap in r²SCAN is typically 20 to 30% too narrow, by our tests."], "caution": "Some of these results are doubtful; see the notes after them.", "structure": {"cell": {"a": 5.635, "b": 16.49, "c": 4.18}, "sites": [["Y", "4a", 0, 0.1805, 0], ["B", "4a", 0, 0.0403, 0.4118], ["O", "4a", 0, 0.0315, 0.0808], ["O", "4a", 0, 0.116, 0.5155], ["Se", "4a", 0, 0.31, 0.5076]], "relaxed_in": "r²SCAN", "starting_structure": "a calculated one from the Open Quantum Materials Database"}, "values": {"host_band_gap_eV": 3.28, "stable_charges": [0, -1], "transition_levels": [{"charges": "0/-1", "above_valence_band_eV": 3.09, "below_conduction_band_eV": 0.19}], "formation_energy_with_fermi_level_at_valence_band_top_eV": {"0": 1.4, "-1": 4.49, "-2": 8.5}, "formation_energy_with_fermi_level_in_mid_gap_eV": 1.4, "growth_for_these_energies": {"favours_the_defect": "most", "chemical_potentials_from_elements_at_0_K_eV": {"O": -4.15}, "in_equilibrium_with": ["solid Y₂Se₃ from the Materials Project", "solid B₆O from the Materials Project", "solid YBO₃ from the Materials Project"]}, "opposite_growth": {"chemical_potentials_from_elements_at_0_K_eV": {"O": -3.32}, "in_equilibrium_with": ["elemental Se", "solid YBO₃ from the Materials Project"], "adds_to_formation_energy_eV": 0.83}, "unpaired_electrons": {"0": 0, "-1": 1}, "capture_of_a_carrier": {"charge_before": -1, "captures": "hole", "zero_phonon_line_eV": 3.09, "relaxation_energy_eV": 0.85, "mean_phonon_energy_meV": 126, "huang_rhys_factor": null, "classical_barrier_to_nonradiative_capture_eV": 1.47, "emission_peak_if_radiative_eV": 2.24, "emission_width_at_300_K_eV": 0.78}}, "ground_state": {"method": "r²SCAN", "program": "our DFT code", "energy_above_hull_meV_per_atom": 0, "magnetic_order": "none"}, "notes_on_the_results": {"notes": ["Aligned by the mean electrostatic potential, HSE06's valence-band top lies 0.30 eV below r²SCAN's, and its conduction-band bottom 0.21 eV above r²SCAN's, whose gap is 2.78 eV with the supercell's settings. Unless it is said below, a deep level stays put while those edges move, so its depth changes by that edge's shift.", "At a charge of 0, its 2 nearest B (at first 1.39 Å away) move by 0.1 to 0.4 Å inwards. At a charge of −1, with one unpaired electron and 55% of the atoms' spin on two B, its 2 nearest B (at first 1.39 Å away) move about 0.3 Å inwards.", "At a charge of −1 the defect can capture a hole from the valence-band top, which frees 3.09 eV. The atoms then move, by 3.0 amu^½ Å in mass-weighted distance, and give 0.85 eV to phonons, so the emission peaks at 2.24 eV. Of that relaxation, 0.31 eV is the correction for the cell's size, mostly for the ions' polarisation beyond it. The motion and its forces are only those within the cell. By the forces that set off that motion, the phonons' mean energy is 126 meV, and so the Huang–Rhys factor is 6.7. That makes the band 0.77 eV wide at half its height in the cold, and 0.78 eV at 300 K. The two states' parabolas cross 1.5 eV up, which is the classical barrier to capture without light. Any error in HSE06's gap passes into these energies. Stiff modes rule the phonons' mean energy, and far softer ones the atoms' motion, so that Huang–Rhys factor can't be trusted. In our tests in GaN, this method's emission peaks were 0.15 to 0.9 eV too low.", "It didn't settle on every site, so a lower one may have been missed.", "At a charge of −2, where it isn't stable, the last carriers may be the band's own, which only so small a cell holds near the defect. The level (0/−1) lies inside r²SCAN's own conduction band, and would leave the gap if it moved with that edge to HSE06's. HSE06 often makes so wide a gap too narrow, by a few tenths of an eV or, in the widest, by over 2 eV, so levels may lie further from one edge or both than is given, and one just inside the true gap may be missed. The edges' error also passes into the formation energies of charged states, and of those with a shallow or localised carrier."]}, "run_times": {"this_property": ["Our DFT code, r²SCAN single point (10 atoms, 48 k-points): 8 s on 4 vCPUs (AMD EPYC).", "Our DFT code, HSE06 single point with band energies (10 atoms, 48 k-points, bands at 2 k-points): 8.1 min on 16 vCPUs (AMD EPYC).", "Our DFT code, r²SCAN single point with band energies (10 atoms, 105 k-points, bands at 4 k-points): 11 s on 4 vCPUs (AMD EPYC).", "Our DFT code, r²SCAN DFPT Γ-point phonons, permittivity and Born charges with their ground state (10 atoms, 48 k-points, further k-points of its own for the field's response): 30 s on 16 vCPUs (AMD EPYC).", "pydefect, finite-size charge corrections, 12 runs: 2 to 4 s each on 4 vCPUs (AMD EPYC), summing to 34 s.", "Its runs, timed or not, include those on the perfect crystal, and any on an element, but not those behind its hull of competing phases."]}}